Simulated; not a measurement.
{"formula": "NbF5", "space_group": "C2/m", "property": "relaxed structure and ground state", "method": {"name": "r²SCAN", "program": "VASP 6.6.1", "in_general": "The crystal is relaxed with density functional theory in VASP, a plane-wave PAW code, using r²SCAN, a meta-GGA functional, with spin. DFT starts from a learned potential's guess (PET-MAD or PET-OMat) where that lies near the starting structure, and from the starting structure too where the guess goes far. A few collinear magnetic orders are tried wherever a moment survives, and the relaxation keeps the starting symmetry unless such an order lowers it. All this is at 0 K, for perfectly ordered crystals, without zero-point energy, spin–orbit coupling, a Hubbard U or long-range dispersion forces. VASP gives the energies, forces and stresses, and our own optimiser moves the atoms and the cell, with the stress corrected for the finite cutoff."}, "values": {"volume_Å3_per_atom": 14.39, "density_g_per_cm3": 3.61, "formation_energy_eV_per_atom": -3.353, "cohesive_energy_eV_per_atom": 5.12, "band_gap_eV": 5.51, "least_direct_gap_eV": 5.54, "magnetic_order": "none"}, "structure": {"cell": {"a": 9.58, "b": 14.422, "c": 5.042, "beta": 97.56}, "sites": [["Nb", "4g", 0, 0.2031, 0], ["Nb", "4i", 0.2598, 0, 0.7455], ["F", "4i", 0.13, 0, 0.4388], ["F", "4i", 0.34, 0, 0.1043], ["F", "8j", 0.1087, 0.1842, 0.3293], ["F", "8j", 0.1196, 0.287, 0.8752], ["F", "8j", 0.1221, 0.0957, 0.8799], ["F", "8j", 0.1324, 0.4038, 0.3509]], "relaxed_in": "r²SCAN", "starting_structure": "a calculated one from the Materials Project", "before_relaxation": {"space_group": "C2/m", "cell": {"a": 9.51, "b": 14.378, "c": 4.941, "beta": 98.57}, "sites": [["Nb", "4g", 0, 0.2051, 0], ["Nb", "4i", 0.2626, 0, 0.7419], ["F", "4i", 0.1276, 0, 0.4227], ["F", "4i", 0.3468, 0, 0.1153], ["F", "8j", 0.1129, 0.1861, 0.3434], ["F", "8j", 0.122, 0.2904, 0.873], ["F", "8j", 0.1235, 0.0963, 0.8799], ["F", "8j", 0.1273, 0.4021, 0.3538]]}}, "notes_on_the_results": {"notes": ["Relaxed NbF₅: space group C2/m, 24 atoms in the primitive cell, 14.39 Å³ per atom, 3.61 g/cm³", "Neighbours: Nb1 and Nb2 have 6 F at 1.83 to 2.08 Å [NbF₆ octahedron, uneven bonds, angles 83 to 98°]. F1, F2, F3, F4 and F6 have 1 Nb at 1.83 to 1.87 Å. F5 has 2 Nb at 2.08 Å (173° apart).", "The strongest bonds, judged by their lengths, form separate Nb₄F₂₀ groups, and the shortest contact between those is F–F at 2.64 Å.", "Formation energy: −3.353 eV per atom, from bcc Nb (space group Im-3m) and F₂ molecules.", "Cohesive energy: 5.12 eV per atom, from free atoms. The elements' own are Nb 6.40, F 0.84.", "Magnetism: no moments survive from a start with parallel spins.", "Band gap (r²SCAN): 5.51 eV, indirect, from Γ to the zone-boundary point k = (0, 1, 0). The least direct gap is 5.54 eV, at a point near k = (0.2, 1, 0.3). Here k is in the reciprocal axes of the conventional cell."]}, "run_times": {"this_calculation": ["VASP, r²SCAN single point (24 atoms, 16 k-points, spin-polarised, light settings): 9.5 min on 4 vCPUs (Intel Xeon).", "The learned potential PET-OMat, finite-difference Hessian to precondition DFT's relaxation, 2 runs (24 atoms): 10 to 13 s each on 4 vCPUs (AMD EPYC).", "VASP, r²SCAN relaxation, 2 runs (24 atoms): 8.6 min (16 k-points, 6 steps) and 21 min (60 k-points, 5 steps) on 16 vCPUs.", "VASP, r²SCAN single point with band energies (24 atoms, 36 k-points, bands at 158 k-points): 21 min on 16 vCPUs (AMD EPYC).", "Together these used 14 vCPU-hours."]}}